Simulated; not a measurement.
{"formula": "CaAu10Al2", "space_group": "Fmmm", "property": "Mössbauer parameters", "of": {"nucleus": "197Au"}, "method": {"name": "r²SCAN", "program": "dft", "known_error": "Those of linear gold(I) were 11 to 38% too small, and those of square-planar gold(III) up to 1.9 mm/s off, most of all where the measured one is near zero."}, "notes": ["Spin–orbit coupling is left out, which can move the gradients at and beside Au. In our tests it moved some heavy elements' by next to nothing, and Bi's in Bi₂Se₃ by over half.", "Where the asymmetry is near 1, the signs and Vzz's axis say little.", "The line was fitted to shifts from −1.47 to +2.45 mm/s, so one outside that range may be further off."], "structure": {"cell": {"a": 5.581, "b": 12.331, "c": 14.196}, "sites": [["Ca", "4a", 0, 0, 0], ["Au", "8e", 0.25, 0.25, 0], ["Au", "16m", 0, 0.1147, 0.3735], ["Au", "16m", 0, 0.154, 0.1644], ["Al", "8d", 0.25, 0, 0.25]], "relaxed_in": "r²SCAN", "starting_structure": "a calculated one from the Alexandria database"}, "values": {"sites": {"Au1": {"isomer_shift_mm_per_s": null, "quadrupole_splitting_mm_per_s": 2.03, "Vzz_1e21_V_per_m2": 17.9, "asymmetry": 0.66, "Vzz_axis": "at 72° to its shortest bond (to Au)"}, "Au2": {"isomer_shift_mm_per_s": null, "quadrupole_splitting_mm_per_s": 1.54, "Vzz_1e21_V_per_m2": 13.0, "asymmetry": 0.87, "Vzz_axis": "at 73° to its shortest bond (to Al)"}, "Au3": {"isomer_shift_mm_per_s": null, "quadrupole_splitting_mm_per_s": 1.95, "Vzz_1e21_V_per_m2": 18.2, "asymmetry": 0.28, "Vzz_axis": "at 80° to its shortest bond (to Al)"}}}, "ground_state": {"method": "r²SCAN", "program": "dft", "energy_above_hull_meV_per_atom": 11, "magnetic_order": "none"}, "notes_on_the_results": {"notes": ["The parameters are for atoms at rest. Velocities are for the γ ray of 77.3 keV. The splitting has the sign of eQVzz, for the ground level's tabulated quadrupole moment Q of +547 mb (Stone, IAEA, INDC(NDS)-0833, 2021). A site's number counts its element's sites in the structure's order.", "At Au1 the isomer shift comes out as +0.56 mm/s.", "At Au2 the isomer shift comes out as +1.72 mm/s.", "At Au3 the isomer shift comes out as +2.49 mm/s.", "By Löwdin's projections in the DFT code, Au1's d orbitals hold 9.74 electrons, and dxy + dx²−y² − (dxz + dyz)/2 − dz² is −0.02, with z along the axis of Vzz; Au2's d orbitals hold 9.71 electrons, and dxy + dx²−y² − (dxz + dyz)/2 − dz² is −0.07, with z along the axis of Vzz; Au3's d orbitals hold 9.72 electrons, and dxy + dx²−y² − (dxz + dyz)/2 − dz² is −0.05, with z along the axis of Vzz. These counts move charge from anions to cations, so they compare only between sites with like neighbours, and to about 0.03 electron. A positive imbalance makes Vzz more positive, but uneven p orbitals, which aren't counted, often outweigh it.", "The isomer shift is against a source in Pt, from the density at the nucleus by a straight line that is fitted to the measured shifts of 12 sites. It misses those by nearly a fifth of their range, so the shift isn't given as a value."]}, "run_times": {"this_property": ["r²SCAN single point with electric field gradients (13 atoms, 864 k-points): 2.8 min on 4 vCPUs (Intel Xeon).", "r²SCAN single point with electric field gradients on a coarser k-mesh as a check (13 atoms, 384 k-points): 78 s on 4 vCPUs (Intel Xeon).", "r²SCAN single point (13 atoms, 384 k-points): 21 s on 16 vCPUs (AMD EPYC).", "Together these used 22 vCPU-minutes."]}}